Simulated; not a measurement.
{"formula": "K2NpS4", "space_group": "I4/mmm", "property": "refractive index and optical absorption", "method": {"name": "r²SCAN+rVV10 by independent particles, moved to HSE06's gap, without excitons, local fields, phonons or spin–orbit coupling", "program": "dft", "known_error": "In our test on PbTe, whose gap spin–orbit coupling nearly closes, this method falsely made it a solar cell of 28% efficiency."}, "notes": ["Spin–orbit coupling, which is left out, splits a partly filled f shell, and may change the gap and this spectrum markedly.", "The onsets share the error of HSE06's gap. We have no test on such magnets, and in our tests on four magnetic dioxides of actinides HSE06 missed the measured gap by 0.3 eV on average.", "The remaining notes are on the crystal's structure and ground state.", "A partly filled 5f shell has several states in r²SCAN, and a calculation can end in one that is up to 0.1 eV per atom above the lowest, with another gap and another ranking of the magnetic orders.", "The ground state's moments on neptunium are the spins alone, without the orbital moments that spin–orbit coupling brings. The real moments on neptunium, and their order, may be quite different, or they may vanish.", "r²SCAN puts the filled 5f levels of neptunium too high and the empty ones too low, so the real gap may be much wider than r²SCAN's.", "The ground state's two gaps alone don't show whether spin–orbit coupling has inverted the bands.", "With spin–orbit coupling a gap in r²SCAN+rVV10 is usually too narrow, unless the bands are inverted, so it needn't be nearer the real one than the gap without.", "r²SCAN+rVV10 can choose the wrong magnetic order, or give one to a crystal that really has none."], "caution": "Some of these results are doubtful; see the notes after them.", "values": {"refractive_index_at_long_wavelengths": 2.75, "electronic_permittivity": 7.56, "refractive_index_at_589_nm": 2.06, "refractive_index_at_589_nm_by_polarisation": {"across c": 1.75, "along c": 2.65}, "birefringence_at_long_wavelengths": 0.266, "birefringence_at_589_nm": 0.913, "abbe_number": null, "onset_of_direct_absorption_at_1_per_μm_eV": 1.31, "onset_above_band_gap_eV": 0.35, "onset_of_direct_absorption_at_10_per_μm_eV": 1.37, "direct_absorption_at_589_nm_per_μm": 22, "efficiency_of_an_ideal_solar_cell_0.5_μm_thick_by_direct_absorption_percent": 24.2}, "structure": {"cell": {"a": 5.104, "c": 15.663}, "sites": [["K", "4e", 0, 0, 0.3576], ["Np", "2a", 0, 0, 0], ["S", "4c", 0, 0.5, 0], ["S", "4e", 0, 0, 0.1552]], "relaxed_in": "r²SCAN+rVV10", "starting_structure": "a calculated one from the Alexandria database"}, "ground_state": {"method": "r²SCAN+rVV10", "program": "dft", "energy_above_hull_meV_per_atom": 169, "magnetic_order": "antiferromagnetic"}, "notes_on_the_results": {"notes": ["Spin–orbit coupling takes much of r²SCAN+rVV10's gap, so this spectrum, which lacks it, may be far from the real one.", "Every transition is moved up by 0.66 eV, which makes the least direct gap 1.04 eV, as in HSE06. The band gap in HSE06 is 0.96 eV, and without phonons nothing is absorbed between the two.", "The transition across r²SCAN+rVV10's least direct gap is weak: its Kane energy 2|p|²/m is 0.01 eV, as a mean over polarisations (0.00 across c and 0.04 along c). That is summed over the 2 transitions within about 0.03 eV of the lowest. The first transition at that point whose mean Kane energy is 1 eV or more lies 0.31 eV higher.", "Some polarisation reaches 1 per μm at 1.08 eV, and at 1.32 eV all of them do, a spread of 0.23 eV. By axis, it is first reached at 1.31 eV across c and 1.08 eV along c. In between, the strongest absorption falls back to 1.0 per μm, at 1.31 eV.", "Up to 8 eV, the mean ε₂, smoothed by 0.1 eV, has peaks of 10 at 1.7 eV, 4.6 at 3.3 eV, 7.3 at 4.8 eV and 5.3 at 5.8 eV.", "Light of 589 nm lies above the direct gap, so the index there is the real part of a complex one, which we haven't tested and which can change fast with the wavelength. The mean index doesn't rise from 656 nm to 486, where it is 2.32 and 1.86, so it has no Abbe number.", "Sunlight (AM1.5G) offers 50.2 mA/cm² above the band gap of 0.96 eV, of which a film 500 nm thick on a mirror, with no reflection at its front, absorbs 39.2 by direct transitions. With only the radiative loss of a perfect absorber with that gap, a film's efficiency would be 24.2%. That is as uncertain as the absorption near the edge.", "The shift exceeds the gap that it corrects, so the strength of the absorption near the edge is uncertain. Where that absorption is strong, the index is uncertain too, even at long wavelengths. In a magnet one shift for all transitions is crude, and those within an ion's own shell, which colour many such crystals, are missing. With Np, spin–orbit coupling could lower the edge by anything from almost nothing to about 1.2 eV, and no value from this spectrum is corrected for that. If p, d or f levels of Np form a band edge, spin–orbit coupling mixes them, which can brighten a weak or forbidden transition, though not one that parity forbids, and can shrink the spread between polarisations. r²SCAN+rVV10 misplaces the f levels of Np, so the transitions from or to them are unreliable."]}, "run_times": {"this_property": ["HSE06 single point with band energies (14 atoms, 3×3×3 k-mesh, bands at 6 k-points, spin-polarised): 11 min on 16 vCPUs (Intel Xeon).", "PBEsol+U single point, 4 runs (14 atoms, 6 k-points, spin-polarised): 8 to 14 s each on 4 vCPUs (Intel Xeon), summing to 47 s.", "PBEsol+U search for the lowest filling of the orbitals (14 atoms, 6 k-points, spin-polarised, light settings): 89 s on 4 vCPUs (Intel Xeon).", "HSE06 single point (14 atoms, 3×3×3 k-mesh, spin-polarised): 5.3 min on 16 vCPUs (Intel Xeon).", "r²SCAN+rVV10 single point with independent-particle optics, 2 runs (14 atoms, 256 k-points, spin-polarised): 46 s (1 k-point for the optics, 43 empty bands) and 23 min (96 empty bands, k·p interpolation between the k-points) on 16 vCPUs (Intel Xeon).", "Together these used 11 vCPU-hours."]}}